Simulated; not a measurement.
{"formula": "Cs4K3NaBr8", "space_group": "R-3m", "property": "effective masses", "method": {"name": "r²SCAN+rVV10 without spin–orbit coupling or phonons, as the bare bands' conductivity masses, averaged over each edge's carriers at 300 K", "program": "The DFT code and BoltzTraP2 26.3.1", "known_error": "We have no test on bands as narrow as its holes', whose masses depend strongly on the functional, and whose real carriers often hop as small polarons, while in our tests the electrons' masses of 12 semiconductors were 8% off HSE06's."}, "notes": ["A carrier's mass is the harmonic mean over directions.", "The distance to the next band is the least at one k-point, among the states within 0.1 eV of the edge.", "The calculated cell is nearly 4 copies of a smaller one. That folds the bands, so the next band can be the same one, brought from another wavevector.", "The remaining notes are on the crystal's structure and ground state.", "The gap of a halide in r²SCAN+rVV10 is typically 25 to 35% too narrow, by our tests."], "values": {"electron_mass_mₑ": 0.39, "electron_masses_by_direction_mₑ": {"in the ab plane": 0.39, "along c": 0.4}, "electron_density_of_states_mass_mₑ": 0.38, "effective_density_of_conduction_states_at_300_K_per_cm3": 5.9e+18, "distance_to_the_next_conduction_band_eV": 0.57, "hole_mass_mₑ": 3.9, "hole_masses_by_direction_mₑ": {"in the ab plane": 4.1, "along c": 3.6}, "hole_density_of_states_mass_mₑ": 4.4, "effective_density_of_valence_states_at_300_K_per_cm3": 2.4e+20, "distance_to_the_next_valence_band_eV": 0.0}, "structure": {"cell": {"a": 9.511, "c": 24.071}, "sites": [["Cs", "3a", 0, 0, 0], ["Cs", "9e", 0.5, 0, 0], ["K", "9d", 0.5, 0, 0.5], ["Na", "3b", 0, 0, 0.5], ["Br", "6c", 0, 0, 0.2402], ["Br", "18h", 0.1607, 0.8393, 0.5713]], "relaxed_in": "r²SCAN+rVV10", "starting_structure": "a calculated one from the Alexandria database"}, "ground_state": {"method": "r²SCAN+rVV10", "program": "dft", "energy_above_hull_meV_per_atom": 45, "magnetic_order": "none"}, "run_times": {"this_property": ["r²SCAN+rVV10 single point with band energies, 5 runs (16 atoms, 16 k-points): from 4 s (bands at 16 k-points) to 60 s (bands at 320 k-points) on 16 vCPUs, summing to 3.0 min.", "BoltzTraP2, band interpolation and Boltzmann transport (16 atoms, 18 bands, 190 irreducible k-points): 4 s on 4 vCPUs (AMD EPYC).", "Together these used 48 vCPU-minutes."]}}